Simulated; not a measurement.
{"formula": "K4SnSe4", "space_group": "Pnma", "property": "Mössbauer parameters", "of": {"nucleus": "119Sn"}, "method": {"name": "r²SCAN+rVV10", "program": "dft", "known_error": "In our tests its isomer shifts missed 27 measured ones by 0.12 mm/s on average, and its splittings were typically a quarter off, and too large for tin(II)."}, "notes": ["The parameters are for atoms at rest. Velocities are for the γ ray of 23.87 keV. The splitting has the sign of eQVzz, for the excited level's tabulated quadrupole moment Q of −132 mb (Stone, IAEA, INDC(NDS)-0833, 2021).", "The isomer shift is against CaSnO₃ or SnO₂, from the density at the nucleus by a straight line that is fitted to the measured shifts of 27 sites. How well it ranks similar crystals hasn't been tested.", "Spin–orbit coupling is left out, which can move the gradients at and beside Sn. In our tests it moved some heavy elements' by next to nothing, and Bi's in Bi₂Se₃ by over half.", "The remaining notes are on the crystal's structure and ground state.", "The gap in r²SCAN+rVV10 is typically 20 to 30% too narrow, by our tests."], "caution": "The crystal's structure or ground state is in some doubt; see the notes after the results.", "structure": {"cell": {"a": 14.338, "b": 10.193, "c": 8.368}, "sites": [["K", "4a", 0, 0, 0], ["K", "4c", 0.0791, 0.25, 0.4903], ["K", "8d", 0.2238, 0.5492, 0.342], ["Sn", "4c", 0.3339, 0.25, 0.2398], ["Se", "4c", 0.17, 0.25, 0.1194], ["Se", "4c", 0.3245, 0.25, 0.5439], ["Se", "8d", 0.0826, 0.5475, 0.6469]], "relaxed_in": "r²SCAN+rVV10", "starting_structure": "a calculated one from the Materials Project"}, "values": {"sites": {"Sn": {"isomer_shift_mm_per_s": 1.46, "quadrupole_splitting_mm_per_s": 0.43, "Vzz_1e21_V_per_m2": -5.07, "asymmetry": 0.37, "Vzz_axis": "along b"}}}, "ground_state": {"method": "r²SCAN+rVV10", "program": "dft", "energy_above_hull_meV_per_atom": 0, "magnetic_order": "none"}, "notes_on_the_results": {"notes": ["By Löwdin's projections, Sn's valence shell holds 1.22 s and 2.20 p electrons, of which the p orbital along the axis of Vzz holds 0.76 electrons, and the two across it 0.72 each on average. These counts move charge from anions to cations, so they compare only between sites with like neighbours, and to about 0.03 electron. In our tests an imbalance of under 0.2 electron followed the gradient poorly. In a few test crystals an s electron was worth about +3.6 mm/s of shift, and a p electron −0.4.", "The remaining notes are on the crystal's structure and ground state.", "Learned potentials relaxed some other structures of this formula and put them higher, and DFT didn't calculate them, so one may still be lower."]}, "run_times": {"this_property": ["r²SCAN+rVV10 single point with electric field gradients (36 atoms, 36 k-points): 32 s on 16 vCPUs (AMD EPYC).", "r²SCAN+rVV10 single point (36 atoms, 36 k-points): 53 s on 16 vCPUs (AMD EPYC).", "Together these used 23 vCPU-minutes."]}}